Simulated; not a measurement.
{"guest": "Ru", "face": "Mo(321)", "about": "Ru in place of Mo, from the face inwards. That bears on whether it gathers at the face of a growing film of Mo, or is buried in it. The face was cut from the crystal with a = 3.15 Å. It has narrow (110) terraces, between close-packed steps.", "method": "Plane-wave PAW DFT in VASP 6.6.1, with its usual datasets at 450 eV. rev-vdW-DF2 made the structures, from the proposals of the learned potential PET-MAD. RPBE, BEEF-vdW and r²SCAN+rVV10 are single points on those, with all lengths scaled to each one's own lattice. The face is an ideal one, in a small cell with no other defect, and energies are electronic unless they say otherwise. The slab is Mo39, 9.9 Å thick with its lowest 12 atoms held, in a cell of 0.56 nm² by 23.6 Å. Its k-mesh is 3×3 for structures and 4×5 shifted for energies, which are extrapolated from a Gaussian smearing of 0.2 eV, and have a dipole correction. The slab's runs have no spin, and each state was tested for a magnet from one start in rev-vdW-DF2. Against rev-vdW-DF2's, lengths are +0.9% in RPBE, +0.6% in BEEF-vdW, +0.0% in r²SCAN+rVV10. The guest is counted from solid Ru, and the atom that it replaces from solid Mo.", "search": "One Mo atom was replaced in each of 4 of its planes. At each site, PET-MAD relaxed 32 starts up to 1.5 Å off the site, and DFT the lowest one or two that stayed within 2.4 Å of it and left the other atoms on theirs. Any structure in which whole planes of the film had slid was set aside, even if lower, since these values are for the unfaulted film. The guest may be lower between the atoms, on top of the face, or where a neighbour has filled the site, none of which is sought here, and nor is any barrier.", "known_errors": ["Our check against measurements, mostly quoted ones, had only lone atoms in pure metals, with no halogen and only two on a lattice site. It added the interstitials' zero-point energies. For the deepest H's energy against the enthalpy of solution in the bulk, in 14 cases (H), rev-vdW-DF2 was off by a mean 0.11 eV (24% of their mean size), and by 21% in the changes between them, which met our mark. The first figure is 42% in RPBE, 52% in BEEF-vdW and 23% in r²SCAN+rVV10. For the face's state against the deepest, beside the enthalpy of segregation, in 15 cases (C, S, Si and H), rev-vdW-DF2 was off by a mean 0.29 eV (23% of their mean size), and by 56% in the changes between them, which missed our mark. The first figure is 25% in RPBE, 25% in BEEF-vdW and 30% in r²SCAN+rVV10. Those on a lattice site were off by 0.70 eV (50%) and 0.75 eV (79%), against measurements that we had marked beforehand as weak.", "In random samples, the differences between a case's states and tops moved by a mean 0.01 eV (1% of their mean size) and at most 0.10 eV, in 174 cases, with two more k-points each way in rev-vdW-DF2. Lone atoms' formation energies then moved by a mean 0.01 eV (1% of their mean size) and at most 0.14 eV, in 171 cases. The Bader charges' grid wasn't tested.", "Our DFT code, a second code with its own datasets, differed on the energies between states and tops by a mean 0.02 eV (1% of their mean size) and at most 0.14 eV, in 122 cases, and in r²SCAN+rVV10 by a mean 0.02 eV (1% of their mean size) and at most 0.15 eV, in 122 cases. It didn't repeat the formation energies.", "On lattice sites, a larger slab moved those differences in rev-vdW-DF2 by a mean 0.11 eV (13% of their mean size) and at most 0.53 eV, in 18 cases, and the formation energies by a mean 0.09 eV (5% of their mean size) and at most 0.59 eV, in 20 cases.", "Between the atoms, a larger slab moved those differences in rev-vdW-DF2 by a mean 0.08 eV (4% of their mean size) and at most 0.37 eV, in 9 cases, and the formation energies by a mean 0.05 eV (4% of their mean size) and at most 0.20 eV, in 9 cases.", "With three times the starts, on the same potential, 1 of 119 states and 1 of 15 tops were new or over 0.05 eV lower."], "sites": [{"site_under_the_outermost_atoms_Å": 0.0, "the_guest_lies": "in the site", "formation_energy_eV": {"rev-vdW-DF2": -0.21, "RPBE": -0.27, "BEEF-vdW": -0.3, "r²SCAN+rVV10": -0.25, "range": "0.09 eV, 35% of their mean size", "signs": "agree"}, "energy_over_that_at_4.0_Å_eV": {"rev-vdW-DF2": -0.73, "RPBE": -0.78, "BEEF-vdW": -0.8, "r²SCAN+rVV10": -0.78, "range": "0.07 eV, 9% of their mean size", "signs": "agree"}, "in_rev-vdW-DF2": {"move_off_the_site_Å": 0.09, "height_over_the_clean_face's_outermost_atoms_Å": -0.08, "nearest_neighbours_Å": {"Mo": [2.5, 2.58, 2.66, 2.72, 2.78, 2.9, 3.02]}, "bader_charge_e": -0.72, "largest_move_of_a_film_atom_Å": 0.05, "it_and_its_neighbours_Å": "Ru 0.00 0.00 -0.08; Mo -0.93 -0.44 -2.37; Mo 0.90 2.01 -1.43; Mo 0.85 -2.43 -0.75; Mo 2.72 0.01 0.02; Mo -2.77 0.01 0.01; Mo 1.81 -0.44 -2.31; Mo -1.84 1.96 -1.46"}}, {"site_under_the_outermost_atoms_Å": 0.7, "the_guest_lies": "in the site", "formation_energy_eV": {"rev-vdW-DF2": 0.05, "RPBE": 0.0, "BEEF-vdW": -0.02, "r²SCAN+rVV10": 0.03, "range": "0.07 eV, of values near zero", "signs": "too near zero to tell"}, "energy_over_that_at_4.0_Å_eV": {"rev-vdW-DF2": -0.48, "RPBE": -0.51, "BEEF-vdW": -0.52, "r²SCAN+rVV10": -0.5, "range": "0.04 eV, 8% of their mean size", "signs": "agree"}, "in_rev-vdW-DF2": {"move_off_the_site_Å": 0.12, "height_over_the_clean_face's_outermost_atoms_Å": -0.86, "nearest_neighbours_Å": {"Mo": [2.53, 2.66, 2.68, 2.68, 2.73, 2.75, 2.99, 3.01, 3.05]}, "bader_charge_e": -0.7, "largest_move_of_a_film_atom_Å": 0.05, "it_and_its_neighbours_Å": "Ru 0.00 0.00 -0.86; Mo -0.84 -0.49 -3.19; Mo 1.00 1.97 -2.33; Mo -0.89 2.37 0.00; Mo 0.96 -2.44 -1.41; Mo 2.72 -0.02 -0.73; Mo -2.74 -0.01 -0.73; Mo -1.74 1.94 -2.32; Mo 1.89 -0.48 -3.15; Mo -1.76 -2.42 -1.46"}}, {"site_under_the_outermost_atoms_Å": 2.3, "the_guest_lies": "in the site", "formation_energy_eV": {"rev-vdW-DF2": 0.78, "RPBE": 0.76, "BEEF-vdW": 0.76, "r²SCAN+rVV10": 0.8, "range": "0.04 eV, 5% of their mean size", "signs": "agree"}, "energy_over_that_at_4.0_Å_eV": {"rev-vdW-DF2": 0.25, "RPBE": 0.25, "BEEF-vdW": 0.26, "r²SCAN+rVV10": 0.26, "range": "0.01 eV, 4% of their mean size", "signs": "agree"}, "in_rev-vdW-DF2": {"move_off_the_site_Å": 0.02, "height_over_the_clean_face's_outermost_atoms_Å": -2.34, "nearest_neighbours_Å": {"Mo": [2.51, 2.72, 2.73, 2.73, 2.74, 2.75, 2.76, 2.78, 2.99, 3.03]}, "bader_charge_e": -0.64, "largest_move_of_a_film_atom_Å": 0.05, "it_and_its_neighbours_Å": "Ru 0.00 0.00 -2.34; Mo 0.85 0.44 -0.02; Mo -2.72 -0.01 -2.33; Mo 2.73 -0.01 -2.33; Mo 0.92 1.95 -4.01; Mo 0.91 -2.45 -3.16; Mo -0.93 -0.49 -4.88; Mo -1.02 -2.00 -0.73; Mo -0.95 2.45 -1.45; Mo -1.84 0.44 -0.03; Mo 1.72 -1.93 -0.76"}}, {"site_under_the_outermost_atoms_Å": 4.0, "the_guest_lies": "in the site", "formation_energy_eV": {"rev-vdW-DF2": 0.53, "RPBE": 0.51, "BEEF-vdW": 0.5, "r²SCAN+rVV10": 0.54, "range": "0.04 eV, 8% of their mean size", "signs": "agree"}, "in_rev-vdW-DF2": {"move_off_the_site_Å": 0.03, "height_over_the_clean_face's_outermost_atoms_Å": -4.0, "nearest_neighbours_Å": {"Mo": [2.71, 2.73, 2.73, 2.74, 2.74, 2.74, 2.75, 2.81, 3.08, 3.1, 3.13, 3.16, 3.16, 3.17]}, "bader_charge_e": -0.75, "largest_move_of_a_film_atom_Å": 0.05, "it_and_its_neighbours_Å": "Ru 0.00 0.00 -4.00; Mo 2.71 0.00 -4.01; Mo 0.85 1.95 -5.71; Mo 0.86 -2.44 -4.87; Mo -0.96 -1.95 -2.33; Mo -0.95 2.43 -3.16; Mo 0.86 0.49 -1.44; Mo -2.75 0.00 -4.01; Mo -0.98 -0.49 -6.59; Mo 1.76 -1.92 -2.35; Mo 1.77 2.40 -3.17; Mo 1.74 -0.49 -6.56; Mo -1.86 1.91 -5.69; Mo -1.85 -2.42 -4.86; Mo -1.88 0.47 -1.49"}}], "run_times": ["rev-vdW-DF2 single points on a crystal at several volumes in VASP, 2 runs (1 to 2 atoms): 353 to 370 s each on 16 vCPUs (AMD EPYC).", "RPBE single points on a crystal at several volumes in VASP, 2 runs (1 to 2 atoms): 25 to 45 s each on 16 vCPUs (AMD EPYC).", "BEEF-vdW single points on a crystal at several volumes in VASP, 2 runs (1 to 2 atoms): 384 to 420 s each on 16 vCPUs (AMD EPYC).", "r²SCAN+rVV10 single points on a crystal at several volumes in VASP, 2 runs (1 to 2 atoms): 94 to 132 s each on 16 vCPUs (AMD EPYC).", "a search with the learned potential PET-MAD, 5 runs (39 atoms): 40 to 47 s each on 16 vCPUs (AMD EPYC, Intel Xeon).", "rev-vdW-DF2 relaxation of a slab in VASP, with the learned potential PET-MAD choosing the steps, 6 runs (39 atoms): 684 to 1,586 s each on 16 vCPUs (AMD EPYC).", "rev-vdW-DF2 single point on a slab in VASP, with Bader's charges by critic2, 5 runs (39 atoms): 486 to 563 s each on 16 vCPUs (AMD EPYC, Intel Xeon).", "RPBE, BEEF-vdW and r²SCAN+rVV10 single points on a slab in VASP, 5 runs (39 atoms): 2,737 to 3,189 s each on 16 vCPUs (AMD EPYC, Intel Xeon).", "rev-vdW-DF2 test for spin in VASP, 5 runs (39 atoms): 929 to 7,470 s each on 16 vCPUs (AMD EPYC, Intel Xeon)."]}